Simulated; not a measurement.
{"formula": "Sc4Te3Se", "space_group": "Cmmm", "property": "plasma frequency and Fermi velocity", "method": {"name": "r²SCAN", "program": "The DFT code and BoltzTraP2 26.3.1", "known_error": "In our tests on 28 metals, its plasma frequencies missed the measured ones by 13% in the median and were mostly too high, most of all in the magnets Fe and FeSn, at 1.7 and 2.6 times the measured."}, "notes": ["BoltzTraP2 interpolated the bands from 3372 irreducible k-points. The sums over the Fermi surface are at 300 K, without spin–orbit coupling. The plasma frequency is Drude's, unscreened. All electrons are taken to have one mean free path λ, which isn't calculated. Correlations that make electrons heavier are left out."], "structure": {"cell": {"a": 8.182, "b": 11.585, "c": 4.091}, "sites": [["Sc", "4g", 0.218, 0, 0], ["Sc", "4j", 0, 0.2301, 0.5], ["Te", "2c", 0.5, 0, 0.5], ["Te", "4e", 0.25, 0.25, 0], ["Se", "2d", 0, 0, 0.5]], "relaxed_in": "r²SCAN", "starting_structure": "a calculated one from the Alexandria database"}, "values": {"plasma_frequency_eV": 2.85, "rms_fermi_velocity_1e5_m_per_s": 3.49, "resistivity_times_mean_free_path_1e-16_ohm_m2": 22.7, "lowest_plasma_frequency_eV": 2.25, "highest_plasma_frequency_eV": 3.56, "resistivity_times_mean_free_path_along_best_axis_1e-16_ohm_m2": 15.8, "resistivity_times_mean_free_path_along_worst_axis_1e-16_ohm_m2": 35.1}, "ground_state": {"method": "r²SCAN", "program": "dft", "energy_above_hull_meV_per_atom": 73, "magnetic_order": "none"}, "notes_on_the_results": {"notes": ["The plasma frequency is 3.56 eV along c, 2.59 along b and 2.25 along a, with a root mean square of 2.85. On their own k-mesh, these sums have 0.62 states per eV and atom at the Fermi level.", "The resistivity times λ is 15.8 × 10⁻¹⁶ Ω m² along c, 24.6 along b and 35.1 along a, with a harmonic mean of 22.7."]}, "run_times": {"this_property": ["r²SCAN single point with band energies (8 atoms, 240 k-points, bands at 74 k-points): 19 s on 4 vCPUs (AMD EPYC).", "r²SCAN single point with band energies, 9 runs (8 atoms, 240 k-points): from 11 s (bands at 320 k-points) to 50 s (bands at 1,686 k-points) on 16 vCPUs (AMD EPYC), summing to 3.5 min.", "BoltzTraP2, band interpolation and Boltzmann transport, 4 runs (8 atoms, 6 bands): from 3 s (74 irreducible k-points) to 10 s (1,233 irreducible k-points) on 4 vCPUs (AMD EPYC), summing to 19 s.", "BoltzTraP2, band interpolation and Boltzmann transport (8 atoms, 6 bands, 3,372 irreducible k-points): 34 s on 32 vCPUs (Intel Xeon).", "Together these used 77 vCPU-minutes."]}}